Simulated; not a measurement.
{"formula": "CaLa3Ti4O12", "space_group": "Pm", "property": "a calculation that gave no result", "of": {"calculation": "piezoelectricity"}, "method": {"name": "piezoelectricity, for the crystal as relaxed in r²SCAN+U (U = 1.4 eV on Ti)", "program": "dft"}, "notes": ["The remaining notes are on the crystal's structure and ground state.", "r²SCAN+U can choose the wrong magnetic order, or give one to a crystal that really has none.", "A U can give moments to a compound with one d electron that really has none, as it does the metal SrVO₃, and VO₂, whose ions really pair."], "caution": "Some of these results are doubtful; see the notes after them.", "structure": {"cell": {"a": 5.592, "b": 7.818, "c": 5.597, "beta": 90.84}, "sites": [["Ca", "1a", 0.0081, 0, 0.0062], ["La", "1a", 0.489, 0, 0.5035], ["La", "1b", 0.4983, 0.5, 0.4173], ["La", "1b", 0.9847, 0.5, 0.9208], ["Ti", "2c", 0.4943, 0.2453, 0.9602], ["Ti", "2c", 0.9935, 0.2445, 0.4598], ["O", "1a", 0.5824, 0, 0.9581], ["O", "1a", 0.92, 0, 0.43], ["O", "1b", 0.071, 0.5, 0.48], ["O", "1b", 0.4185, 0.5, 0.9604], ["O", "2c", 0.1968, 0.2042, 0.7459], ["O", "2c", 0.2834, 0.2123, 0.2528], ["O", "2c", 0.7063, 0.2905, 0.6684], ["O", "2c", 0.786, 0.2957, 0.1793]], "relaxed_in": "r²SCAN+U (U = 1.4 eV on Ti)", "starting_structure": "a guess, made by putting other elements into another crystal's structure, and relaxing or resizing it with learned potentials"}, "ground_state": {"method": "r²SCAN+U", "program": "dft", "energy_above_hull_meV_per_atom": 4, "magnetic_order": "antiferromagnetic"}, "notes_on_the_results": {"notes": ["Those differ slightly, which adds to the error of any difference between the runs, and can by itself fail a check.", "Under a small strain the magnetic atoms' orbitals changed their filling, so the response couldn't be followed.", "Perturbation theory here doesn't take r²SCAN+U with spin. So this calculation moves atoms for the vibrations and the Born charges, and takes the electronic permittivity from HSE06, or failing that from PBEsol. It also repeats the whole in PBEsol, for comparison. But where the gap on the k-mesh is under 0.3 eV, it first relaxes the crystal again, with a U or in PBEsol, and in PBEsol perturbation theory gives everything."]}, "run_times": {"this_calculation": ["PBEsol+U single point (40 atoms, 3×3×3 k-mesh, spin-polarised): 56 s on 16 vCPUs (AMD EPYC).", "PBEsol+U search for the lowest filling of the orbitals, 2 runs (40 atoms, 8 k-points, spin-polarised, light settings): 11 to 13 min each on 4 vCPUs.", "PBEsol+U single point, 4 runs (40 atoms, spin-polarised): from 25 s (3×3×3 k-mesh) to 1.9 min (90 k-points) on 16 vCPUs (AMD EPYC), summing to 3.4 min.", "PBEsol+U relaxation, 2 runs (40 atoms, spin-polarised): 32 s (3×3×3 k-mesh, 2 steps) and 3.6 min (36 k-points, 13 steps) on 16 vCPUs (AMD EPYC).", "PBEsol+U single point with band energies, 2 runs (40 atoms, 90 k-points, spin-polarised): 1.8 min (bands at 45 k-points) and 2.3 min (bands at 89 k-points) on 16 vCPUs (AMD EPYC).", "PBEsol+U DFPT Γ-point phonons, permittivity and Born charges with their ground state (40 atoms, 36 k-points, further k-points of its own for the field's response, spin-polarised): 42 min on 16 vCPUs (AMD EPYC).", "PBEsol+U single point with Berry-phase polarisation, 6 runs (40 atoms, 5×5×5 k-mesh, spin-polarised): 2.0 to 4.6 min each on 16 vCPUs, summing to 17 min.", "Together these used 20 vCPU-hours."]}}